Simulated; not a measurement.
{"formula": "CuZr6N4", "space_group": "Cmcm", "property": "band gap", "method": {"name": "HSE06, without phonons or spin–orbit coupling", "program": "dft", "known_error": "In our tests HSE06 closed several narrow gaps, of up to 0.3 eV, and an optical one of 0.75 eV. A zero can also be false where the real crystal has a lower symmetry."}, "notes": ["The calculation keeps the crystal's symmetry, so it could miss a gap that needs orbitals or charges to order, or atoms to pair."], "values": {"band_gap_eV": 0.0}, "structure": {"cell": {"a": 3.303, "b": 10.992, "c": 17.091}, "sites": [["Cu", "4c", 0, 0.1553, 0.25], ["Zr", "4a", 0, 0, 0], ["Zr", "4c", 0, 0.8432, 0.25], ["Zr", "8f", 0, 0.2756, 0.0794], ["Zr", "8f", 0, 0.4632, 0.6523], ["N", "8f", 0, 0.0946, 0.6212], ["N", "8f", 0, 0.3626, 0.5396]], "relaxed_in": "r²SCAN", "starting_structure": "a calculated one from the Alexandria database"}, "ground_state": {"method": "r²SCAN", "program": "dft", "energy_above_hull_meV_per_atom": 5, "band_gap_eV": 0.0, "magnetic_order": "none"}, "run_times": {"this_property": ["HSE06 single point with band energies (22 atoms, 54 k-points, bands at 11 k-points): 68 s on 16 vCPUs (AMD EPYC).", "HSE06 single point (22 atoms, 54 k-points): 91 s on 16 vCPUs (Intel Xeon).", "Together these used 42 vCPU-minutes."]}}